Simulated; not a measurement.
{"film": "amorphous Ga–Zn oxide (Ga:Zn = 2:1)", "defect": "an oxygen vacancy", "method": "Plane-wave PAW DFT in VASP 6.6.1, with the potentials In_d, Ga_d_GW, Zn, O and H, at 450 eV, in a periodic amorphous cell of about 72 metal atoms, made self-consistent at the one k-point (¼, ¼, ¼). Each run begins with a rough one in PBEsol, which in a charged cell gives a BRMIX warning, as it starts from neutral atoms. Every run is a single point at a structure that r²SCAN relaxed in our DFT code, in a cell that a learned potential had quenched. A defect's structure is a minimum from a search about one site. It needn't be the lowest there, nor its charge the stable one. The cell has one defect for about 100 O, and a uniform background cancels any charge. Its O are matched to the perfect film's by the least movement, which also names any vacant site, and a distance from the defect is from the nearest of that site and its H. r²SCAN and LAK are meta-GGAs, and HSE06 is a screened hybrid. A quadrupole coupling, as NMR sees it, is C_Q = eQV_zz/h, where V_zz is the largest principal value in size of the electric field gradient at the nucleus, with the atoms at rest and no spin. η is that tensor's asymmetry, from 0 to 1, and near 1 the sign of C_Q means little. Q is 2.85783 for ²H, −25.58 for ¹⁷O, 772 for ¹¹⁵In, 107 for ⁷¹Ga and 122 for ⁶⁷Zn, in mb (Pyykkö, Mol. Phys. 116, 1328, 2018), the last good to 8%. The cores are frozen, so their polarisation is left out. The atoms described are any H, any hydroxyl's O, the nearest metal to any H on metal and, where electrons are trapped, the nearby metal or pair of metals whose spheres gain most s electrons in r²SCAN. Beside an H, those must also match the metals that hold the electrons in our DFT code. If that leaves no O or no metal, the most changed one is added, which is that within 4 Å whose 1s level the defect moves most, up or down. In, Ga and Zn count as bonded to O within 2.65, 2.35 and 2.5 Å, and to H within 2.45, 2.2 and 2.25, and H to O within 1.3.", "film's_making": "The film is modelled by 8 cubic, periodic and stoichiometric cells of 168 atoms, with no surface and no hydrogen of their own. A learned potential cooled each from a melt, at 10 K/ps from 1,900 to 700 K, at no pressure. r²SCAN relaxed the cells to zero pressure, though a cube keeps a shear stress of about 1 GPa, and aged them: it put a vacancy (neutral, and +2) or a proton at each O, or a hydride beside each metal atom, relaxed, undid that and relaxed again, and kept any form that was over 0.04 eV lower with no O–O or metal–metal bond. A wider search can still find lower ones. A sputtered or ALD film isn't made so, and its structure may differ.", "known_errors": "Against PySCF's r²SCAN with all electrons in 11 small molecules, the gradients at In, Ga and Zn were on average 10 to 12% too small with the usual potentials, and 2 to 4% with semicore ones, which free the next s and p shells. With either they were about 4% too small at O, and 3% too large at H. In four cells of amorphous InGaZnO₄, semicore potentials raised In's by 10%, Ga's by 9% and Zn's by 4%. No value here is corrected for that. In five defects' cells with the usual potentials, a cutoff of 600 eV or four k-points moved an element's in r²SCAN by under 1% on average. No larger cell was tried, and no second code has repeated a film.", "lab_check": "Against seven measured couplings of Zn, Ga and O in crystalline oxides and hydroxides, r²SCAN's median miss was 20%, which misses our bar of 15%, LAK's 20% and HSE06's 18%. r²SCAN's were 20 to 26% too small at three Ga, 43% at the one Zn, and up to 17% too large at three O. With semicore potentials, which we tried afterwards, its median miss was 18%. We found none at In or H, or in a film.", "series": "Quadrupole couplings: oxygen vacancies in amorphous Ga–Zn oxide (Ga:Zn = 2:1)", "cell": {"name": "cell 6, site 108", "atoms_with_no_defect": "Ga48 Zn24 O96", "side_Å": 12.84, "film's_density_g/cm³": 5.08}, "charge": "+2", "metals_about_the_vacant_site_in_the_perfect_film": "Ga2Zn", "atoms_within_4_Å_of_the_defect_or_described_below,_by_their_numbers_in_this_cell,_xyz_in_Å": "the vacant site: 0.00 0.00 0.00; O 105: 0.36 1.35 -1.06; Zn 56: 0.11 -0.47 -1.81; O 166: -1.65 -1.25 -1.25; Ga 13: -2.47 -0.36 0.16; O 146: -1.73 -0.77 1.85; Ga 9: 2.06 1.79 -0.45; Ga 43: -0.96 2.60 -0.53; O 118: -2.41 1.51 -0.03; O 124: 1.60 -1.82 -1.78; Ga 34: -0.35 -1.82 2.63; O 138: 3.20 0.33 -0.32; O 155: 1.08 -2.62 1.79; O 151: 1.82 2.70 1.08; Ga 12: 3.27 -1.07 -1.55; O 90: -0.52 -0.55 -3.72; Zn 58: -1.69 -3.30 -1.01; Zn 48: 0.25 3.23 2.25; O 139: 0.19 -0.60 3.90", "nuclei": [{"nucleus": "¹⁷O of atom 166", "is": "the most changed O within 4 Å", "neighbours_(and_how_many_O_each_metal_has)": "Ga at 1.86 Å (4 O), Zn at 2.01 Å (4 O), Zn at 2.06 Å (4 O), Zn at 2.15 Å (4 O)", "from_the_defect_Å": 2.42, "in_the_perfect_film": "Ga at 1.90 Å (5 O), Zn at 1.99 Å (4 O), Zn at 2.01 Å (4 O), Zn at 2.03 Å (4 O)", "moved_from_there_Å": 0.24, "in_the_perfect_film_in_r²SCAN": {"C_Q_MHz": -3.21, "η": 0.79}, "C_Q_MHz": {"r²SCAN": -2.88, "LAK": -2.66, "HSE06": -3.05}, "η": {"r²SCAN": 0.48, "LAK": 0.4, "HSE06": 0.5}}, {"nucleus": "⁷¹Ga of atom 9", "is": "the most changed metal within 4 Å", "neighbours": "O at 1.80, 1.86, 1.86 and 1.98 Å; nearest metal Ga at 2.99 Å", "from_the_defect_Å": 2.76, "in_the_perfect_film": "O at 1.82, 1.83, 1.90 and 1.93 Å; nearest metal Ga at 3.01 Å", "moved_from_there_Å": 1.06, "in_the_perfect_film_in_r²SCAN": {"C_Q_MHz": -20.6, "η": 0.7}, "C_Q_MHz": {"r²SCAN": 22.2, "LAK": 22.2, "HSE06": 23.3}, "η": {"r²SCAN": 0.76, "LAK": 0.76, "HSE06": 0.76}}], "other_atoms_within_4_Å": {"columns": "the atom (and its neighbours), its distance from the defect in Å, C_Q in MHz in the perfect film in r²SCAN, the same here in r²SCAN, LAK and HSE06, and η here in r²SCAN", "rows": ["O 105 (Ga2Zn, was Ga3) 1.75 5.93 5.67 5.20 5.88 0.36", "Zn 56 (4 O) 1.88 31.9 8.0 8.2 8.5 0.42", "Ga 13 (4 O, was 5 O) 2.50 -6.6 6.0 6.1 6.5 0.98", "O 146 (Ga3) 2.64 6.67 6.64 6.19 6.86 0.26", "Ga 43 (4 O) 2.83 13.1 -11.7 -11.9 -12.6 0.62", "O 118 (Ga3) 2.84 6.08 6.14 5.70 6.36 0.31", "O 124 (Ga2Zn) 3.01 5.43 5.72 5.34 5.90 0.47", "Ga 34 (4 O) 3.22 12.0 14.8 14.8 15.5 0.64", "O 138 (Ga3) 3.24 5.99 5.22 4.88 5.33 0.45", "O 155 (Ga2Zn) 3.35 5.37 4.94 4.64 5.07 0.84", "O 151 (GaZn2) 3.42 5.34 5.04 4.57 5.23 0.94", "Ga 12 (4 O) 3.77 -6.8 11.2 11.2 11.7 0.70", "O 90 (Ga2Zn2) 3.80 2.11 1.76 1.64 1.86 0.37", "Zn 58 (4 O) 3.85 -23.1 -22.8 -23.0 -23.8 0.24", "Zn 48 (4 O) 3.94 50.5 50.6 51.4 50.9 0.63", "O 139 (Ga2Zn) 3.95 4.98 4.80 4.44 4.98 0.79"]}, "run_times": ["r²SCAN ground state, with core levels and field gradients, in VASP, 2 runs (167 to 168 atoms): 411 to 750 s each on 16 vCPUs (AMD EPYC, Intel Xeon).", "LAK ground state, with core levels and field gradients, in VASP (167 atoms): 705 s on 16 vCPUs (Intel Xeon).", "HSE06 ground state, with core levels and field gradients, in VASP (167 atoms): 3,063 s on 16 vCPUs (AMD EPYC)."]}